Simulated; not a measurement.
{"film": "amorphous Ga–Zn oxide (Ga:Zn = 1:5)", "defect": "an oxygen vacancy", "method": "Plane-wave PAW DFT in VASP 6.6.1, with the potentials In_d, Ga_d_GW, Zn, O and H, at 450 eV, in a periodic amorphous cell of about 72 metal atoms, made self-consistent at the one k-point (¼, ¼, ¼). Each run begins with a rough one in PBEsol, which in a charged cell gives a BRMIX warning, as it starts from neutral atoms. Every run is a single point at a structure that r²SCAN relaxed in our DFT code, in a cell that a learned potential had quenched. A defect's structure is a minimum from a search about one site. It needn't be the lowest there, nor its charge the stable one. The cell has one defect for about 100 O, and a uniform background cancels any charge. Its O are matched to the perfect film's by the least movement, which also names any vacant site, and a distance from the defect is from the nearest of that site and its H. r²SCAN and LAK are meta-GGAs, and HSE06 is a screened hybrid. A hyperfine coupling, as ESR or ENDOR sees it, is between the cell's one unpaired electron and a nucleus, with the atoms at rest, scalar relativity and no spin–orbit coupling. It has an isotropic (Fermi contact) part and a dipolar one, and its principal values include both. The core's polarisation is included for O, and left out for the metals. The nuclear g-factors are 5.586 for ¹H, −0.758 for ¹⁷O, 1.231 for ¹¹⁵In, 1.344 for ⁶⁹Ga and 0.350 for ⁶⁷Zn, from PySCF's table. An atom's spin is that within its own sphere, so the atoms' spins add up to less than one, and H's small sphere holds only about 37% of a neutral H atom's. The spread is the share of the atoms over which the spin lies, by the participation ratio of their spins' sizes. The pattern's standard deviation is that in field of all the ESR lines together, resolved splittings included, from the couplings of all the cell's In, Ga and H, taken as those isotopes, over all directions, at a g of 2 and in a much greater field. It isn't one line's width, and where one nucleus gives most of it, ESR may see separate lines. In, Ga and Zn count as bonded to O within 2.65, 2.35 and 2.5 Å, and to H within 2.45, 2.2 and 2.25, and H to O within 1.3.", "film's_making": "The film is modelled by 7 cubic, periodic and stoichiometric cells of 150 atoms, with no surface and no hydrogen of their own. A learned potential cooled each from a melt, at 30 K/ps from 1,900 to 700 K, at no pressure. Most compositions were cooled more slowly, but those like this one then tend to crystallise. 1 more of this film's cells was dropped for beginning to crystallise. r²SCAN relaxed the cells to zero pressure, though a cube keeps a shear stress of about 1 GPa, and aged them: it put a vacancy (neutral, and +2) or a proton at each O, or a hydride beside each metal atom, relaxed, undid that and relaxed again, and kept any form that was over 0.04 eV lower with no O–O or metal–metal bond. A wider search can still find lower ones. A sputtered or ALD film isn't made so, and its structure may differ.", "known_errors": "Such a form is almost never the stable one, and many sites have none. Of about 2,100, 99% lay over the mean of the two neighbouring charges in HSE06, and a neutral H atom by 1.7 to 3.2 eV. In eight small radicals in r²SCAN, each element's largest principal values were on average within 3% of those of PySCF with all electrons. In another, whose spin lies in a p orbital of O, r²SCAN's isotropic part there was 50% too large, and HSE06's 4%. At a Zn with spin in its d shell, the core's term that is left out can exceed the isotropic coupling. In six defects' cells in r²SCAN, four k-points moved the largest isotropic coupling by at most 3%, though in three the gap closed, so a larger cell, which wasn't tried, might not hold the electron so. LAK's and HSE06's values are at r²SCAN's structure, and would differ at their own. No second code has repeated a film.", "lab_check": "Against the largest principal values at ten nuclei, of interstitial Zn in ZnSe, H in CaF₂, muonium in MgO and the radicals ZnH, GaO and InO, HSE06's median miss was 5%, with eight within 30%, which passes our bars of 15% and three quarters. r²SCAN's was 5%, and LAK's 6%. But the only Ga and In among them, in GaO and InO, were 46 and 68% too small in HSE06, 30 and 44% in r²SCAN, and 10 and 12% in LAK. We found no measured coupling of a vacancy, or in a film.", "series": "Hyperfine couplings: oxygen vacancies in amorphous Ga–Zn oxide (Ga:Zn = 1:5)", "cell": {"name": "cell 7, site 113", "atoms_with_no_defect": "Ga12 Zn60 O78", "side_Å": 12.29, "film's_density_g/cm³": 5.27}, "charge": "+1", "metals_about_the_vacant_site_in_the_perfect_film": "Zn5", "atoms_within_4_Å_of_the_defect_or_described_below,_by_their_numbers_in_this_cell,_xyz_in_Å": "the vacant site: 0.00 0.00 0.00; Zn 39: -0.25 -1.22 -1.79; Zn 70: 0.76 1.09 -1.72; Zn 27: -2.08 0.83 -0.68; Zn 54: 0.76 -2.05 1.00; O 86: -0.77 2.19 -1.20; Zn 24: -0.46 0.78 2.54; O 105: -0.34 -2.65 -0.50; O 107: -0.30 -1.12 2.50; O 116: -1.96 -0.26 -2.24; Zn 12: 0.20 3.11 0.24; O 113: 2.54 -1.35 1.28; O 119: 0.57 2.35 2.04; O 126: 2.58 1.44 -1.19; Zn 49: 3.21 0.06 0.08; O 79: 1.21 -1.74 -2.92; O 131: -3.55 1.23 0.35; Zn 52: -2.07 -2.05 2.71; Zn 42: -3.56 -1.32 -2.34", "about_this_form": ["A wider search in r²SCAN has since found a lower form at this site and charge.", "In r²SCAN this form's highest filled level lies over the conduction edge or within 0.6 eV of it, so in a larger cell the band may take its electrons.", "The perfect film here is a lower form of the cell, to which the search for this defect led."], "electrons": "one more than O²⁻, OH⁻, H⁻ and H₂ need", "spin's_spread": {"r²SCAN": 0.087, "LAK": 0.08, "HSE06": 0.068}, "atom_with_the_most_spin_in_its_sphere": {"r²SCAN": "Zn 70", "LAK": "Zn 70", "HSE06": "Zn 70"}, "nuclei,_which_are_any_H_and_the_atoms_with_the_most_spin_or_contact_density": [{"nucleus": "⁶⁷Zn of atom 70", "neighbours": "O at 1.92, 1.95 and 1.96 Å; nearest metal Zn at 2.53 Å", "from_the_defect_Å": 2.18, "in_the_perfect_film": "O at 1.93, 1.97, 2.00 and 2.04 Å; nearest metal Zn at 2.65 Å", "moved_from_there_Å": 0.2, "spin_in_s,_p_and_d": {"r²SCAN": "0.050 0.047 0.009", "LAK": "0.055 0.052 0.007", "HSE06": "0.057 0.051 0.009"}, "isotropic_coupling_MHz": {"r²SCAN": 231, "LAK": 241, "HSE06": 254}, "principal_values_MHz": {"r²SCAN": [220, 224, 249], "LAK": [229, 233, 261], "HSE06": [242, 246, 273]}}, {"nucleus": "⁶⁷Zn of atom 39", "neighbours": "O at 1.92, 1.92 and 2.01 Å; nearest metal Zn at 2.53 Å", "from_the_defect_Å": 2.18, "in_the_perfect_film": "O at 1.93, 1.94, 1.97 and 2.18 Å; nearest metal Zn at 2.65 Å", "moved_from_there_Å": 0.13, "spin_in_s,_p_and_d": {"r²SCAN": "0.032 0.037 0.017", "LAK": "0.034 0.042 0.014", "HSE06": "0.037 0.042 0.016"}, "isotropic_coupling_MHz": {"r²SCAN": 144, "LAK": 147, "HSE06": 161}, "principal_values_MHz": {"r²SCAN": [134, 137, 162], "LAK": [136, 139, 167], "HSE06": [150, 153, 180]}}, {"nucleus": "¹⁷O of atom 79", "neighbours_(and_how_many_O_each_metal_has)": "Zn at 1.92 Å (3 O), Zn at 1.94 Å (4 O), Zn at 2.00 Å (4 O), Zn at 2.15 Å (5 O)", "from_the_defect_Å": 3.61, "in_the_perfect_film": "Zn at 1.94 Å (4 O), Zn at 1.95 Å (4 O), Zn at 1.99 Å (4 O), Zn at 2.17 Å (5 O)", "moved_from_there_Å": 0.08, "spin_in_s,_p_and_d": {"r²SCAN": "0.004 0.048 0.000", "LAK": "0.004 0.048 0.000", "HSE06": "0.005 0.046 0.000"}, "isotropic_coupling_MHz": {"r²SCAN": -38.5, "LAK": -40.3, "HSE06": -39.7}, "principal_values_MHz": {"r²SCAN": [-29.0, -29.2, -57.2], "LAK": [-31.5, -31.7, -57.8], "HSE06": [-30.2, -30.5, -58.4]}}, {"nucleus": "¹⁷O of atom 116", "neighbours_(and_how_many_O_each_metal_has)": "Zn at 1.91 Å (3 O), Zn at 1.93 Å (3 O), Zn at 2.01 Å (3 O), Zn at 2.03 Å (4 O)", "from_the_defect_Å": 2.99, "in_the_perfect_film": "Zn at 1.96 Å (4 O), Zn at 1.97 Å (4 O), Zn at 1.97 Å (4 O), Zn at 2.00 Å (4 O)", "moved_from_there_Å": 0.09, "spin_in_s,_p_and_d": {"r²SCAN": "0.009 0.039 0.000", "LAK": "0.009 0.042 0.000", "HSE06": "0.010 0.037 0.000"}, "isotropic_coupling_MHz": {"r²SCAN": -83, "LAK": -84, "HSE06": -91}, "principal_values_MHz": {"r²SCAN": [-75, -75, -99], "LAK": [-76, -76, -99], "HSE06": [-82, -83, -107]}}, {"nucleus": "⁶⁷Zn of atom 27", "neighbours": "O at 1.83, 1.91 and 1.96 Å; nearest metal Zn at 2.94 Å", "from_the_defect_Å": 2.34, "in_the_perfect_film": "O at 1.87, 1.97, 2.00 and 2.06 Å; nearest metal Zn at 2.80 Å", "moved_from_there_Å": 0.37, "spin_in_s,_p_and_d": {"r²SCAN": "0.003 0.003 0.008", "LAK": "0.001 0.003 0.008", "HSE06": "0.003 0.004 0.006"}, "isotropic_coupling_MHz": {"r²SCAN": 12.8, "LAK": 5.5, "HSE06": 13.7}, "principal_values_MHz": {"r²SCAN": [10.0, 12.0, 16.4], "LAK": [2.3, 4.5, 9.6], "HSE06": [10.9, 12.6, 17.5]}}, {"nucleus": "⁶⁷Zn of atom 42", "neighbours": "O at 1.84, 1.85 and 1.93 Å; nearest metal Zn at 2.78 Å", "from_the_defect_Å": 4.46, "in_the_perfect_film": "O at 1.88, 1.91, 1.96 and 2.25 Å; nearest metal Zn at 2.59 Å", "moved_from_there_Å": 0.37, "spin_in_s,_p_and_d": {"r²SCAN": "0.003 0.003 0.003", "LAK": "0.003 0.003 0.002", "HSE06": "0.003 0.003 0.002"}, "isotropic_coupling_MHz": {"r²SCAN": 13.9, "LAK": 12.5, "HSE06": 13.2}, "principal_values_MHz": {"r²SCAN": [12.7, 13.8, 15.1], "LAK": [11.3, 12.4, 13.7], "HSE06": [12.2, 12.9, 14.4]}}], "ESR_pattern's_standard_deviation_mT": {"whole": {"r²SCAN": 2.3, "LAK": 2.0, "HSE06": 1.9}, "without_the_nucleus_that_adds_most": {"r²SCAN": 1.3, "LAK": 1.0, "HSE06": 0.9}}, "run_times": ["r²SCAN single point with spin, and hyperfine couplings, in VASP (149 atoms): 932 s on 16 vCPUs (AMD EPYC).", "LAK single point with spin, and hyperfine couplings, in VASP (149 atoms): 1,514 s on 16 vCPUs (Intel Xeon).", "HSE06 single point with spin, and hyperfine couplings, in VASP (149 atoms): 3,287 s on 32 vCPUs (Intel Xeon)."]}